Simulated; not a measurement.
{"formula": "CsKCN2", "space_group": "Cm", "property": "effective masses", "method": {"name": "r²SCAN without spin–orbit coupling or phonons, as the bare bands' conductivity masses, averaged over each edge's carriers at 300 K", "program": "The DFT code and BoltzTraP2 26.3.1", "known_error": "In our tests against HSE06 with spin–orbit coupling, r²SCAN's mean masses were 8% off for the electrons of 12 semiconductors and 13% off for the holes of nine, which were mostly too light."}, "notes": ["A carrier's mass is the harmonic mean over directions.", "The distance to the next band is the least at one k-point, among the states within 0.1 eV of the edge.", "Values are capped at 50 mₑ. A heavier mass is only rough, and the interpolation's noise can make it far too light.", "Coordinates of k are in the reciprocal axes of the conventional cell.", "The remaining notes are on the crystal's structure and ground state.", "The gap in r²SCAN is typically 20 to 30% too narrow, by our tests."], "structure": {"cell": {"a": 6.408, "b": 6.097, "c": 5.881, "beta": 107.32}, "sites": [["Cs", "2a", 0, 0, 0], ["K", "2a", 0.3715, 0, 0.5746], ["C", "2a", 0.6486, 0, 0.2689], ["N", "2a", 0.5093, 0, 0.0721], ["N", "2a", 0.7888, 0, 0.4666]], "relaxed_in": "r²SCAN", "starting_structure": "a calculated one from the Open Quantum Materials Database"}, "values": {"electron_mass_mₑ": 0.62, "electron_masses_by_direction_mₑ": {"at 12° from the normal to the ab plane": 0.57, "at 12° from a": 0.63, "along b": 0.68}, "electron_density_of_states_mass_mₑ": 0.62, "effective_density_of_conduction_states_at_300_K_per_cm3": 1.2e+19, "conduction_bottom_at": "Γ", "distance_to_the_next_conduction_band_eV": 0.8, "hole_mass_mₑ": 2.4, "hole_masses_by_direction_mₑ": {"along b": 0.93, "at 19° from the normal to the ab plane": 6.4, "at 19° from a": "over 50"}, "hole_density_of_states_mass_mₑ": 6.3, "effective_density_of_valence_states_at_300_K_per_cm3": 3.9e+20, "valence_top_at": "zone-boundary point k = (1, 0, −0.5)", "distance_to_the_next_valence_band_eV": 0.11}, "ground_state": {"method": "r²SCAN", "program": "dft", "energy_above_hull_meV_per_atom": 38, "magnetic_order": "none"}, "notes_on_the_results": {"notes": ["Holes, whose edge lies at the zone-boundary point k = (1, 0, −0.5): 0.93 mₑ along b, 6.37 at 19° from the normal to the ab plane and 90 at 19° from a, with a harmonic mean of 2.41. Their density-of-states mass, with all bands and valleys, is 6.26 mₑ. At the edge's own wavevector, the next band lies 0.29 eV lower. Among the states within 0.1 eV of the edge, that vertical distance falls to about 0.11 eV."]}, "run_times": {"this_property": ["r²SCAN single point with band energies, 5 runs (5 atoms, 100 k-points): from 14 s to 17 s (both of those: bands at 320 k-points) on 4 vCPUs (Intel Xeon), summing to 79 s.", "BoltzTraP2, band interpolation and Boltzmann transport (5 atoms, 3 bands, 681 irreducible k-points): 16 s on 4 vCPUs (AMD EPYC).", "Together these used 6.3 vCPU-minutes."]}}